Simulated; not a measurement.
{"formula": "YBi2O4I", "space_group": "P4/mmm", "property": "refractive index and optical absorption", "method": {"name": "r²SCAN with spin–orbit coupling, by independent particles, with the shift that would give HSE06's gap without the coupling, and without excitons, local fields or phonons", "program": "dft", "known_error": "In our tests it missed 15 measured gaps of compounds of Tl, Pb or Bi by 0.4 eV on average, mostly too low, and eight refractive indices were 4% too high."}, "notes": ["Each transition is smeared by 0.1 eV, which limits how well an onset is placed.", "The remaining notes are on the crystal's structure and ground state.", "The gap in r²SCAN is typically 20 to 30% too narrow, by our tests.", "With spin–orbit coupling a gap in r²SCAN is usually too narrow, so it needn't be nearer the real one than the gap without."], "caution": "Some of these results are doubtful; see the notes after them.", "values": {"refractive_index_at_long_wavelengths": 2.49, "electronic_permittivity": 6.18, "refractive_index_at_589_nm": 2.75, "refractive_index_at_589_nm_by_polarisation": {"across c": 2.83, "along c": 2.58}, "birefringence_at_long_wavelengths": 0.131, "birefringence_at_589_nm": 0.245, "abbe_number": null, "onset_of_direct_absorption_at_1_per_μm_eV": 2.08, "onset_above_band_gap_eV": 0.33, "onset_of_direct_absorption_at_10_per_μm_eV": 3.07, "direct_absorption_at_589_nm_per_μm": 1.2, "efficiency_of_an_ideal_solar_cell_0.5_μm_thick_by_direct_absorption_percent": 16.9}, "structure": {"cell": {"a": 3.91, "c": 9.681}, "sites": [["Y", "1a", 0, 0, 0], ["Bi", "2h", 0.5, 0.5, 0.2545], ["O", "4i", 0, 0.5, 0.1418], ["I", "1b", 0, 0, 0.5]], "relaxed_in": "r²SCAN", "starting_structure": "a measured one from the Crystallography Open Database"}, "ground_state": {"method": "r²SCAN", "program": "dft", "energy_above_hull_meV_per_atom": 0, "magnetic_order": "none"}, "notes_on_the_results": {"notes": ["Every transition is moved up by 0.44 eV, which without the coupling would make the least direct gap 2.68 eV, as in HSE06. The coupling narrows r²SCAN's least direct gap by 0.67 eV, to 1.56 eV, which the shift makes 2.00 eV. It narrows r²SCAN's band gap by 0.42 eV, and the same change turns the 2.17 eV in HSE06 into 1.75 eV.", "Some polarisation reaches 1 per μm at 2.04 eV, and at 2.57 eV all of them do, a spread of 0.53 eV. By axis, it is first reached at 2.04 eV across c and 2.57 eV along c.", "Up to 9 eV, the mean ε₂, smoothed, has peaks of 7.4 at 5.8 eV and 7.5 at 6.7 eV.", "Light of 589 nm lies above the direct gap, so the index there is the real part of a complex one, which we haven't tested and which can change fast with the wavelength. The mean index rises by 0.1739 from 656 to 486 nm, for an Abbe number of 10.1, which doesn't count, since the crystal absorbs at or near those wavelengths.", "Sunlight (AM1.5G) offers 21.0 mA/cm² above the band gap of 1.75 eV, of which a film 500 nm thick on a mirror, with no reflection at its front, absorbs 12.7 by direct transitions. With only the radiative loss of a perfect absorber with that gap, a film's efficiency would be 16.9%.", "Without the coupling, by the same functional and shift, absorption would reach 1 per μm at 2.70 eV, which is 0.53 eV above its band gap of 2.17 eV; the spread between polarisations would be 0.30 eV; the index at 589 nm would be 2.56; a film's efficiency would be 6.5%."]}, "run_times": {"this_property": ["r²SCAN single point, 2 runs (8 atoms): 5 s (64 k-points) and 8 s (256 k-points) on 4 vCPUs (AMD EPYC).", "HSE06 single point with band energies (8 atoms, 64 k-points, bands at 1 k-point): 11 s on 16 vCPUs (AMD EPYC).", "r²SCAN+SOC single point with band energies (8 atoms, 64 k-points, with a search for the band edges over many further k-points): 8 s on 16 vCPUs (AMD EPYC).", "r²SCAN+SOC single point with independent-particle optics (8 atoms, 147 k-points, 18,375-point k-mesh for the optics, 70 empty bands): 15 min on 32 vCPUs (AMD EPYC).", "r²SCAN single point with independent-particle optics (8 atoms, 147 k-points, 18,375-point k-mesh for the optics, 35 empty bands): 1.7 min on 16 vCPUs (AMD EPYC).", "r²SCAN single point with independent-particle optics (8 atoms, 100 k-points, 35 empty bands): 82 s on 4 vCPUs (AMD EPYC).", "Together these used 8.7 vCPU-hours."]}}